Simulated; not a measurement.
{"material": "Cu(001) on V₂O₅(001) (shcherbinaite structure)", "family": "metal films on oxides and halides", "design": {"metal": "Cu(001)", "substrate": "V2O5(001)"}, "interface": "Cu(001) on V₂O₅(001) (shcherbinaite structure)", "metal_structure": "fcc", "model": "A clean film on a clean face, at 0 K. It is strained to a common cell with at least six of its atoms to a layer, and never to a smaller one or a multiple of that, even where the two lattices match, so it usually meets the face at many different sites. The work of adhesion is the work to part them, or twice the metal's surface energy if that is less. The contact angle follows from it by the Young–Dupré equation.", "method": "r²SCAN+rVV10 with PAW at 450 eV, in the DFT code. The learned potential PET-MAD searched for the face's reconstruction and the film's placing, and DFT relaxed the lowest that it found, with the ceramic's lower half held and the film's outer layers rigid. There is no dipole correction. Each material's crystal and surface energy, and an insulator's band edges, were calculated once beforehand, and aren't among this design's timed runs.", "check_against_measurements": {"summary": "The work of adhesion was compared with published wetting, mostly read at second hand (Harding 1970, Ogino 1973, Li 1992, Gladkikh 2015, and others). Nearly all is of liquid drops, whose works were divided by 0.78, the median ratio of the liquids' measured tensions to the calculated surface energies. On 46 pairs, changes were 0.73 J/m² off, against 0.84 for predicting none, but changes of substrate alone were no better than predicting none, and Fe, Co and Ni on silica came out about 1 J/m² too low. So the least change is supported only for a change of metal. A single contact angle, fitted to all pairs, does better, at 0.60. Pairs that reacted in the laboratory were left out, though some are allowed here, such as Ti on MgO. The angle was not scored, and the height and the barrier are unchecked. Three pairs that were found later, on Y₂O₃ and BaTiO₃, were missed by 0.4 to 0.6 J/m², and leave those figures nearly as they are. Only 16 of the listed crystals were compared, so the rest are unchecked, as are films of Sb, Bi and compounds.", "properties": {"work of adhesion": {"bar": "missed, with an error in a change of 0.73 J/m² where at most 0.45 was allowed, and 73% of signs right where 80% were needed", "least_change_taken_as_resolved": "0.8 J/m²"}}, "failed": {"a work of adhesion's change between two substrates": "an error in a change of 0.68 J/m², against a bar of 0.45 and 0.60 for predicting no change"}}, "warnings": ["A barrier below about 1 eV may be no barrier at all, since r²SCAN's Fermi level stops near its own conduction edge, which lies up to 0.8 eV below HSE06's.", "There is no Hubbard U, and no spin unless the metal is a magnet, so electrons that pass to the oxide's cations are poorly described."], "work_of_adhesion_J_per_m2": 1.06, "work_to_part_J_per_m2": 1.06, "work_to_part_before_sides_relax_J_per_m2": 1.49, "work_to_part_by_PET_MAD_J_per_m2": 0.74, "given_back_as_sides_relax_J_per_m2": {"film": 0.04, "ceramic": 0.39}, "contact_angle_degrees": 118, "metal_surface_energy_J_per_m2": 2.02, "ceramic_surface_energy_mean_of_both_faces_J_per_m2": 0.26, "first_layer_above_highest_ceramic_atom_angstrom": 1.49, "first_layer_to_nearest_ceramic_atom": {"Cu–O": {"least_angstrom": 1.9, "mean_angstrom": 2.58, "film_atoms": 20, "film_atoms_near_the_least": 11, "near_means_within_angstrom": 0.35}, "Cu–V": {"least_angstrom": 3.37, "mean_angstrom": 3.8, "film_atoms": 20, "film_atoms_near_the_least": 11, "near_means_within_angstrom": 0.35}}, "in_the_top_angstrom_of_a_cell_of_the_bare_face": "2 O", "area_angstrom2": 122.6, "film_principal_strains": [0.0259, -0.0576], "angle_as_laid_between_film_shortest_in_plane_bond_and_face_shortest_repeat_degrees": 13.1, "k_mesh": [3, 2, 1], "electron_barrier_with_HSE06_edges_eV": 0.49, "ceramic_HSE06_gap_on_its_mesh_eV": 3.27, "barrier_range_over_the_middle_atoms_eV": 0.4, "barrier_definition": "The bulk's HSE06 conduction edge, lined up on the electrostatic potential at the slab's middle atoms, less the slab's r²SCAN+rVV10 Fermi level. The range is the span of those atoms' line-ups. That span is between single sites of a thin, relaxed slab, and isn't the mean's error. In 173 test designs the innermost atoms alone moved the mean by at most about 0.25 eV.", "bulk_HSE06_and_r2SCAN_edges_seconds_on_16_CPUs": 74, "crystals": ["V₂O₅ is indexed in Pmmn, with a = 3.537 Å, b = 11.553 Å, c = 4.222 Å, as DFT relaxed it. It started from the Crystallography Open Database's entry 2020756, which PET-MAD relaxed first."], "structure_relaxed_by_PET_MAD": {"cell_angstrom": [[-10.611, 0.0, 0.0], [-3.537, -11.553, 0.0], [0.0, 0.0, 26.432]], "elements": ["O", "O", "O", "O", "O", "O", "V", "V", "V", "V", "V", "V", "O", "O", "O", "O", "O", "O", "O", "O", "O", "O", "O", "O", "O", "O", "O", "O", "O", "O", "V", "V", "V", "V", "V", "V", "O", "O", "O", "O", "O", "O", "O", "O", "O", "O", "O", "O", "V", "V", "V", "V", "V", "V", "O", "O", "O", "O", "O", "O", "O", "O", "O", "O", "O", "O", "O", "O", "O", "O", "O", "O", "V", "V", "V", "V", "V", "V", "O", "O", "O", "O", "O", "O", "Cu", "Cu", "Cu", "Cu", "Cu", "Cu", "Cu", "Cu", "Cu", "Cu", "Cu", "Cu", "Cu", "Cu", "Cu", "Cu", "Cu", "Cu", "Cu", "Cu", "Cu", "Cu", "Cu", "Cu", "Cu", "Cu", "Cu", "Cu", "Cu", "Cu", "Cu", "Cu", "Cu", "Cu", "Cu", "Cu", "Cu", "Cu", "Cu", "Cu", "Cu", "Cu", "Cu", "Cu", "Cu", "Cu", "Cu", "Cu", "Cu", "Cu", "Cu", "Cu", "Cu", "Cu", "Cu", "Cu", "Cu", "Cu", "Cu", "Cu", "Cu", "Cu", "Cu", "Cu", "Cu", "Cu", "Cu", "Cu", "Cu", "Cu", "Cu", "Cu", "Cu", "Cu", "Cu", "Cu", "Cu", "Cu", "Cu", "Cu"], "positions_angstrom": [[-8.842, -4.045, 5.5], [-5.305, -4.045, 5.5], [-1.768, -4.045, 5.5], [-8.842, -7.507, 5.501], [-5.305, -7.507, 5.501], [-12.379, -7.507, 5.501], [-8.842, -4.052, 7.059], [-5.305, -4.052, 7.059], [-1.768, -4.052, 7.059], [-8.842, -7.499, 7.06], [-5.305, -7.499, 7.06], [-12.379, -7.499, 7.06], [-8.842, -5.776, 7.499], [-5.305, -5.776, 7.499], [-1.768, -5.776, 7.499], [-10.611, -7.916, 7.532], [-7.074, -7.916, 7.532], [-3.537, -7.916, 7.532], [-10.611, -3.635, 7.531], [-7.074, -3.635, 7.531], [-3.537, -3.635, 7.531], [-8.842, -9.503, 7.565], [-5.305, -9.503, 7.565], [-12.38, -9.503, 7.565], [-8.842, -2.049, 7.565], [-5.305, -2.049, 7.565], [-1.768, -2.049, 7.565], [-10.611, -11.553, 7.566], [-7.074, -11.553, 7.566], [-14.148, -11.553, 7.566], [-10.611, -1.709, 8.079], [-7.074, -1.709, 8.079], [-3.537, -1.709, 8.079], [-10.611, -9.843, 8.079], [-7.074, -9.843, 8.079], [-3.537, -9.843, 8.079], [-10.611, -1.695, 9.652], [-7.074, -1.695, 9.652], [-3.537, -1.695, 9.652], [-10.611, -9.858, 9.652], [-7.074, -9.858, 9.652], [-3.537, -9.858, 9.652], [-8.843, -4.081, 9.777], [-5.306, -4.081, 9.777], [-1.769, -4.081, 9.777], [-8.843, -7.472, 9.777], [-5.306, -7.472, 9.777], [-12.38, -7.472, 9.777], [-8.836, -4.066, 11.344], [-5.309, -4.081, 11.34], [-1.767, -4.073, 11.344], [-8.842, -7.465, 11.34], [-5.32, -7.48, 11.347], [-12.388, -7.472, 11.344], [-8.829, -5.763, 11.897], [-5.316, -5.786, 11.892], [-1.768, -5.774, 11.896], [-10.608, -7.795, 11.866], [-7.088, -7.83, 11.908], [-3.553, -7.818, 11.885], [-10.604, -3.728, 11.876], [-7.062, -3.736, 11.888], [-3.541, -3.746, 11.89], [-8.85, -9.457, 11.707], [-5.328, -9.452, 11.864], [-12.388, -9.427, 11.865], [-8.82, -2.099, 11.844], [-5.297, -2.09, 11.723], [-1.77, -2.11, 11.832], [-7.088, 0.033, 11.977], [-3.53, -0.013, 11.89], [0.007, 0.006, 11.97], [-10.6, -1.733, 12.224], [-7.036, -1.722, 12.205], [-3.544, -1.75, 12.2], [-10.597, -9.779, 12.21], [-7.121, -9.842, 12.203], [-3.558, -9.8, 12.255], [-10.603, -1.794, 13.91], [-6.885, -1.775, 13.873], [-3.637, -1.779, 13.886], [-10.462, -9.629, 13.883], [-7.28, -9.908, 13.884], [-3.589, -9.757, 13.944], [-20.564, -8.241, 15.373], [-17.982, -8.705, 15.43], [-15.481, -9.367, 15.457], [-12.981, -9.973, 15.486], [-21.144, -10.626, 15.525], [-18.616, -11.069, 15.452], [-16.175, -11.705, 15.61], [-13.724, -12.287, 15.512], [-21.912, -12.916, 15.522], [-19.369, -13.417, 15.339], [-16.847, -14.054, 15.457], [-14.355, -14.663, 15.401], [-22.488, -15.289, 15.533], [-20.0, -15.777, 15.534], [-17.551, -16.364, 15.521], [-15.108, -16.929, 15.502], [-23.285, -17.536, 15.498], [-20.828, -17.987, 15.508], [-14.856, -7.027, 15.521], [-12.399, -7.601, 15.542], [-10.702, -6.834, 17.287], [-18.868, -7.402, 17.272], [-16.393, -7.945, 17.269], [-13.921, -8.524, 17.308], [-11.453, -9.123, 17.297], [-19.575, -9.683, 17.287], [-17.082, -10.228, 17.307], [-14.594, -10.846, 17.317], [-12.125, -11.439, 17.283], [-20.22, -12.011, 17.268], [-17.797, -12.556, 17.288], [-15.292, -13.179, 17.313], [-12.812, -13.754, 17.308], [-20.928, -14.314, 17.301], [-18.471, -14.854, 17.274], [-15.992, -15.45, 17.267], [-13.545, -16.047, 17.282], [-21.67, -16.632, 17.342], [-19.19, -17.181, 17.337], [-16.724, -17.764, 17.338], [-20.435, -8.244, 19.152], [-17.959, -8.821, 19.152], [-15.483, -9.399, 19.152], [-13.007, -9.977, 19.152], [-21.142, -10.554, 19.152], [-18.666, -11.132, 19.152], [-16.19, -11.71, 19.152], [-13.714, -12.287, 19.152], [-21.85, -12.865, 19.152], [-19.374, -13.443, 19.152], [-16.898, -14.02, 19.152], [-14.422, -14.598, 19.152], [-22.557, -15.176, 19.152], [-20.081, -15.753, 19.152], [-17.605, -16.331, 19.152], [-15.129, -16.909, 19.152], [-23.264, -17.486, 19.152], [-20.789, -18.064, 19.152], [-14.776, -7.088, 19.152], [-12.3, -7.666, 19.152], [-10.708, -6.8, 20.932], [-18.843, -7.377, 20.932], [-16.367, -7.955, 20.932], [-13.891, -8.532, 20.932], [-11.415, -9.11, 20.932], [-19.551, -9.688, 20.932], [-17.075, -10.265, 20.932], [-14.599, -10.843, 20.932], [-12.123, -11.421, 20.932], [-20.258, -11.998, 20.932], [-17.782, -12.576, 20.932], [-15.306, -13.154, 20.932], [-12.83, -13.731, 20.932], [-20.966, -14.309, 20.932], [-18.49, -14.887, 20.932], [-16.014, -15.464, 20.932], [-13.538, -16.042, 20.932], [-21.673, -16.62, 20.932], [-19.197, -17.197, 20.932], [-16.721, -17.775, 20.932]]}, "structure_relaxed_by_DFT": {"cell_angstrom": [[-10.611, 0.0, 0.0], [-3.537, -11.553, 0.0], [0.0, 0.0, 26.432]], "elements": ["O", "O", "O", "O", "O", "O", "V", "V", "V", "V", "V", "V", "O", "O", "O", "O", "O", "O", "O", "O", "O", "O", "O", "O", "O", "O", "O", "O", "O", "O", "V", "V", "V", "V", "V", "V", "O", "O", "O", "O", "O", "O", "O", "O", "O", "O", "O", "O", "V", "V", "V", "V", "V", "V", "O", "O", "O", "O", "O", "O", "O", "O", "O", "O", "O", "O", "O", "O", "O", "O", "O", "O", "V", "V", "V", "V", "V", "V", "O", "O", "O", "O", "O", "O", "Cu", "Cu", "Cu", "Cu", "Cu", "Cu", "Cu", "Cu", "Cu", "Cu", "Cu", "Cu", "Cu", "Cu", "Cu", "Cu", "Cu", "Cu", "Cu", "Cu", "Cu", "Cu", "Cu", "Cu", "Cu", "Cu", "Cu", "Cu", "Cu", "Cu", "Cu", "Cu", "Cu", "Cu", "Cu", "Cu", "Cu", "Cu", "Cu", "Cu", "Cu", "Cu", "Cu", "Cu", "Cu", "Cu", "Cu", "Cu", "Cu", "Cu", "Cu", "Cu", "Cu", "Cu", "Cu", "Cu", "Cu", "Cu", "Cu", "Cu", "Cu", "Cu", "Cu", "Cu", "Cu", "Cu", "Cu", "Cu", "Cu", "Cu", "Cu", "Cu", "Cu", "Cu", "Cu", "Cu", "Cu", "Cu", "Cu", "Cu"], "positions_angstrom": [[-8.842, -4.045, 5.5], [-5.305, -4.045, 5.5], [-1.768, -4.045, 5.5], [-8.842, -7.507, 5.501], [-5.305, -7.507, 5.501], [-12.379, -7.507, 5.501], [-8.842, -4.052, 7.059], [-5.305, -4.052, 7.059], [-1.768, -4.052, 7.059], [-8.842, -7.499, 7.06], [-5.305, -7.499, 7.06], [-12.379, -7.499, 7.06], [-8.842, -5.776, 7.499], [-5.305, -5.776, 7.499], [-1.768, -5.776, 7.499], [-10.611, -7.916, 7.532], [-7.074, -7.916, 7.532], [-3.537, -7.916, 7.532], [-10.611, -3.635, 7.531], [-7.074, -3.635, 7.531], [-3.537, -3.635, 7.531], [-8.842, -9.503, 7.565], [-5.305, -9.503, 7.565], [-12.38, -9.503, 7.565], [-8.842, -2.049, 7.565], [-5.305, -2.049, 7.565], [-1.768, -2.049, 7.565], [-10.611, -11.553, 7.566], [-7.074, -11.553, 7.566], [-14.148, -11.553, 7.566], [-10.611, -1.709, 8.079], [-7.074, -1.709, 8.079], [-3.537, -1.709, 8.079], [-10.611, -9.843, 8.079], [-7.074, -9.843, 8.079], [-3.537, -9.843, 8.079], [-10.611, -1.695, 9.652], [-7.074, -1.695, 9.652], [-3.537, -1.695, 9.652], [-10.611, -9.858, 9.652], [-7.074, -9.858, 9.652], [-3.537, -9.858, 9.652], [-8.843, -4.081, 9.777], [-5.306, -4.081, 9.777], [-1.769, -4.081, 9.777], [-8.843, -7.472, 9.777], [-5.306, -7.472, 9.777], [-12.38, -7.472, 9.777], [-8.832, -4.063, 11.349], [-5.301, -4.082, 11.345], [-1.768, -4.071, 11.348], [-8.837, -7.469, 11.344], [-5.316, -7.49, 11.349], [-12.386, -7.479, 11.348], [-8.822, -5.764, 11.887], [-5.313, -5.786, 11.876], [-1.779, -5.774, 11.886], [-10.602, -7.795, 11.869], [-7.081, -7.84, 11.927], [-3.555, -7.83, 11.904], [-10.607, -3.728, 11.885], [-7.051, -3.722, 11.898], [-3.544, -3.729, 11.919], [-8.845, -9.48, 11.684], [-5.322, -9.479, 11.812], [-12.385, -9.435, 11.844], [-8.82, -2.098, 11.837], [-5.291, -2.055, 11.698], [-1.77, -2.09, 11.789], [-7.095, 0.032, 11.928], [-3.525, -0.008, 11.816], [0.021, -0.003, 11.887], [-10.605, -1.734, 12.192], [-7.024, -1.724, 12.182], [-3.544, -1.733, 12.176], [-10.59, -9.785, 12.186], [-7.11, -9.849, 12.178], [-3.557, -9.818, 12.221], [-10.649, -1.743, 13.878], [-6.813, -1.734, 13.847], [-3.661, -1.661, 13.868], [-10.453, -9.655, 13.86], [-7.23, -9.979, 13.866], [-3.615, -9.849, 13.91], [-20.561, -8.256, 15.304], [-17.996, -8.718, 15.354], [-15.5, -9.371, 15.383], [-12.97, -9.957, 15.419], [-21.153, -10.655, 15.472], [-18.629, -11.099, 15.362], [-16.172, -11.722, 15.509], [-13.705, -12.265, 15.445], [-21.925, -12.93, 15.45], [-19.376, -13.447, 15.284], [-16.856, -14.07, 15.371], [-14.356, -14.656, 15.332], [-22.502, -15.298, 15.46], [-20.014, -15.798, 15.448], [-17.564, -16.37, 15.411], [-15.114, -16.92, 15.389], [-23.29, -17.546, 15.382], [-20.826, -18.011, 15.402], [-14.848, -7.04, 15.431], [-12.392, -7.593, 15.464], [-10.708, -6.83, 17.189], [-18.878, -7.406, 17.18], [-16.393, -7.954, 17.183], [-13.92, -8.523, 17.218], [-11.452, -9.12, 17.211], [-19.568, -9.697, 17.193], [-17.082, -10.245, 17.21], [-14.608, -10.845, 17.227], [-12.133, -11.442, 17.209], [-20.213, -12.027, 17.192], [-17.793, -12.573, 17.196], [-15.298, -13.18, 17.22], [-12.816, -13.764, 17.218], [-20.929, -14.333, 17.211], [-18.477, -14.874, 17.182], [-15.995, -15.459, 17.174], [-13.546, -16.06, 17.189], [-21.672, -16.651, 17.243], [-19.192, -17.195, 17.24], [-16.73, -17.763, 17.239], [-20.437, -8.252, 19.044], [-17.961, -8.83, 19.044], [-15.485, -9.408, 19.044], [-13.009, -9.985, 19.044], [-21.144, -10.563, 19.044], [-18.668, -11.141, 19.044], [-16.193, -11.718, 19.044], [-13.717, -12.296, 19.044], [-21.852, -12.874, 19.044], [-19.376, -13.451, 19.044], [-16.9, -14.029, 19.044], [-14.424, -14.607, 19.044], [-22.559, -15.184, 19.044], [-20.083, -15.762, 19.044], [-17.607, -16.34, 19.044], [-15.131, -16.917, 19.044], [-23.267, -17.495, 19.044], [-20.791, -18.073, 19.044], [-14.778, -7.097, 19.044], [-12.302, -7.675, 19.044], [-10.71, -6.808, 20.824], [-18.845, -7.386, 20.824], [-16.369, -7.964, 20.824], [-13.894, -8.541, 20.824], [-11.418, -9.119, 20.824], [-19.553, -9.696, 20.824], [-17.077, -10.274, 20.824], [-14.601, -10.852, 20.824], [-12.125, -11.43, 20.824], [-20.26, -12.007, 20.824], [-17.784, -12.585, 20.824], [-15.308, -13.162, 20.824], [-12.832, -13.74, 20.824], [-20.968, -14.318, 20.824], [-18.492, -14.895, 20.824], [-16.016, -15.473, 20.824], [-13.54, -16.051, 20.824], [-21.675, -16.628, 20.824], [-19.199, -17.206, 20.824], [-16.723, -17.784, 20.824]]}, "notes_on_the_results": {"warnings": ["The ceramic itself would cleave for less than the work of adhesion, at 0.52 J/m²."]}, "run_times": ["search of a film's placings with PET-MAD (164 atoms): 125 s on 16 vCPUs (Intel Xeon).", "r²SCAN+rVV10 relaxation of a slab, 5 runs (80 to 164 atoms): 34 to 2,096 s each on 16 vCPUs (AMD EPYC, Intel Xeon).", "r²SCAN+rVV10 levels of a slab (164 atoms): 214 s on 16 vCPUs (Intel Xeon)."]}